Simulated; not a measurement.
{"formula": "Zr2SnC", "space_group": "P6_3/mmc", "property": "the elastic constants, and the bulk, shear and Young's moduli", "method": {"name": "small strains, starting from the crystal as relaxed in revPBE+D3", "program": "our DFT code", "run_in": "revPBE+D3", "as_run": ["Our DFT code strained the relaxed crystal, in revPBE+D3."], "in_general": "The cell is strained slightly along each independent direction, its atoms are relaxed, and the elastic constants are read from the stresses, in the ground state's own method and magnetic order. The moduli are Hill's means for a dense polycrystal at 0 K. They say how a perfect crystal gives at first, and nothing of when it yields or breaks. Our DFT code, VASP or ABINIT gives the forces and stresses, and our own scripts fit the constants to them. Outside our DFT code they also relax the atoms, and they correct VASP's stress for its cutoff."}, "notes": ["Our DFT code strained the relaxed crystal, in revPBE+D3."], "values": {"bulk_modulus_in_GPa": 143, "shear_modulus_in_GPa": 92, "Young's_modulus_in_GPa": 227}, "structure": {"cell": {"a": 3.318, "c": 14.574}, "sites": [["Zr", "4f", "1/3", "2/3", 0.586], ["Sn", "2c", "1/3", "2/3", 0.25], ["C", "2a", 0, 0, 0]], "relaxed_in": "revPBE+D3", "starting_structure": "a calculated one from the Materials Project"}, "notes_on_the_results": {"notes": ["Elastic constants in GPa (atoms relaxed under strains of about 2%, x along a and y in the plane of a and b): C₁₁ = 249, C₁₂ = 66.3, C₁₃ = 102, C₃₃ = 255, C₄₄ = 107.", "A polycrystal, by Hill's mean: bulk modulus 143 GPa, shear modulus 92.0 GPa, Young's modulus 227 GPa, Poisson's ratio 0.24."]}, "run_times": {"this_calculation": ["Our DFT code, revPBE+D3 relaxation in a fixed cell for the elastic constants, 4 runs (8 atoms, 2,000 k-points): from 14 s (4 steps) to 96 s (5 steps) on 16 vCPUs (Intel Xeon), summing to 3.1 min."]}}